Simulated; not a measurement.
{"formula": "CaV2O4", "space_group": "P2_1/c", "property": "refractive index and optical absorption", "method": {"name": "r²SCAN+U by independent particles, moved to HSE06's gap, without excitons, local fields, phonons or spin–orbit coupling", "program": "dft", "known_error": "We have no test on magnets, and in our tests on 54 other crystals with direct gaps over 1.2 eV, it missed the refractive index measured below the gap by 3% on average."}, "notes": ["The onsets share the error of HSE06's gap. In our tests on seven magnetic oxides of Ti or V, HSE06's gap was 0.9 to 2.2 eV wider than the measured one.", "The remaining notes are on the crystal's structure and ground state.", "In our tests on oxides, the gap in r²SCAN with a U missed measured ones by 0.5 eV on average, and was about as often too wide as too narrow.", "r²SCAN+U can choose the wrong magnetic order, or give one to a crystal that really has none.", "With a U, an order of the d orbitals can distort a crystal far more than it really does."], "caution": "Some of these results are doubtful; see the notes after them.", "values": {"refractive_index_at_long_wavelengths": 2.16, "electronic_permittivity": 4.65, "refractive_index_at_589_nm": 2.25, "refractive_index_at_589_nm_by_polarisation": {"at 41° from a": 2.17, "at 42° from c": 2.26, "along b": 2.31}, "birefringence_at_long_wavelengths": 0.101, "birefringence_at_589_nm": 0.141, "abbe_number": 12, "onset_of_direct_absorption_at_1_per_μm_eV": 2.82, "onset_above_band_gap_eV": 0.11, "onset_of_direct_absorption_at_10_per_μm_eV": 3.04, "direct_absorption_at_589_nm_per_μm": 0, "efficiency_of_an_ideal_solar_cell_0.5_μm_thick_by_direct_absorption_percent": 6.5}, "structure": {"cell": {"a": 3.021, "b": 10.671, "c": 9.198, "beta": 90.84}, "sites": [["Ca", "4e", 0.2404, 0.154, 0.244], ["V", "4e", 0.2499, 0.1118, 0.5664], ["V", "4e", 0.2563, 0.6048, 0.581], ["O", "4e", 0.2225, 0.2188, 0.9782], ["O", "4e", 0.2484, 0.5725, 0.0819], ["O", "4e", 0.2583, 0.5253, 0.3835], ["O", "4e", 0.271, 0.6632, 0.7907]], "relaxed_in": "r²SCAN+U (U = 1 eV on V)", "starting_structure": "a measured one from the Crystallography Open Database"}, "ground_state": {"method": "r²SCAN+U", "program": "dft", "energy_above_hull_meV_per_atom": 0, "magnetic_order": "antiferromagnetic"}, "notes_on_the_results": {"notes": ["Every transition is moved up by 1.46 eV, which makes the least direct gap 2.82 eV, as in HSE06. The band gap in HSE06 is 2.71 eV, and without phonons nothing is absorbed between the two.", "The transition across r²SCAN+U's least direct gap is weak: its Kane energy 2|p|²/m is 0.02 eV, as a mean over polarisations. Several states lie at each end, and the Kane energy is summed over those at one end. No transition at that point up to 3.0 eV higher has a mean Kane energy of 1 eV.", "The polarisations' onsets lie close together: their spread, from where one reaches 1 per μm to where all do, is 0.01 eV.", "Up to 10 eV, the mean ε₂, smoothed, has 5 peaks, of which the lowest in energy and the most prominent are 1.4 at 3.0 eV, 1.4 at 3.4 eV, 3.5 at 5.9 eV and 7.0 at 8.8 eV.", "Sunlight (AM1.5G) offers 3.9 mA/cm² above the band gap of 2.71 eV, of which a film 500 nm thick on a mirror, with no reflection at its front, absorbs 2.9. With only the radiative loss of a perfect absorber with that gap, a film's efficiency would be 6.5%. That is as uncertain as the absorption near the edge.", "The shift exceeds the gap that it corrects, so the strength of the absorption near the edge is uncertain. Where that absorption is strong, the index is uncertain too, even at long wavelengths. In a magnet one shift for all transitions is crude, and those within an ion's own shell, which colour many such crystals, are missing.", "The remaining notes are on the crystal's structure and ground state.", "The crystal's relaxation began in space group Pnma with 28 atoms in the primitive cell, and didn't keep that symmetry.", "Only estimates put some other structures of this formula higher, so one may still be lower. They rest partly on stored DFT results in the DFT code's r²SCAN+U, and partly on structures that a learned potential relaxed, and DFT didn't."]}, "run_times": {"this_property": ["HSE06 single point with band energies (56 atoms, 12 k-points, bands at 3 k-points, spin-polarised): 11 min on 32 vCPUs (AMD EPYC).", "r²SCAN+U single point with independent-particle optics, 2 runs (56 atoms, 72 k-points, spin-polarised): 4.0 min (1 k-point for the optics, 188 empty bands) and 78 min (260 empty bands) on 16 vCPUs (AMD EPYC).", "Together these used 28 vCPU-hours."]}}